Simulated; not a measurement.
{"material": "amorphous SiO₂/largely crystalline HfO₂ with an oxide layer of 50% C and 50% Ca", "family": "dipole layers between amorphous silica and largely crystalline hafnia", "design": {"dopant": "C", "codopant": "Ca", "share": 50}, "added_cations_1e14_per_cm2": {"C": 3.63, "Ca": 3.63}, "method": "Learned potentials made this structure. NEP89 quenched the two films, and PET-MAD relaxed them, and then, with every mass set to 25 u, melted the middle of the stack at 5000 K, held it at 3200 K for 4.5 ps, cooled it to 1400 K in 9 ps and then to 100 K, and relaxed it. r²SCAN at 500 eV (PAW, Γ point, dipole correction) then relaxed it for up to 12 steps, towards 0.12 eV/Å. Atoms tagged 0 stayed where the potentials put them, and those tagged 2 moved as one body. The undoped stacks' and crystalline oxides' values were calculated beforehand in the DFT code, with the same PAW files. A threshold shift is the vacuum step of a blank, which is the same stack with a layer of HfO₂, less this stack's. In trials with C alone, no chain of bonds joined the silica to the hafnia in 12 of 16 cells. The shift of such a cell is that of two separate faces with the oxide between them, and not of a bonded gate stack. About half of the carbon was free CO₂.", "check_against_measurements": "This method missed its check: for six elements, differences between mean shifts were 0.32 V off, where 0.25 was allowed and predicting no change gives 0.44. That supports a large change's direction, and not its size. The other quantities are unchecked. No measured shift was compared for C. No measured shift was compared for Ca.", "limits": "There is no silicon channel, gate metal or fixed charge, and the layer was put at the interface by hand. The potentials have no explicit long-range electrostatics. PET-MAD's energies favour large dipoles more than r²SCAN's do, so it probably exaggerates differences between layers. The slab's free faces can set its gap. The melt's height is fixed by an assumed volume for each oxide, which the added thickness mostly repeats.", "note": "This is one small glass. Its step scatters from glass to glass by 0.6 to 1.2 V, depending on the layer, so only the mean of many is a prediction. A state's shares are as the DFT code divides it among the atoms, and another division would give other shares.", "zero_of_the_shifts": "The blank only adds HfO₂ to HfO₂, which should shift nothing, yet its vacuum step lies 0.26 ± 0.05 V from that of the stack with no layer, for an unknown cause. So the zero of these shifts is unsure by about that much, and those from the blank were mostly more negative than the measured ones.", "threshold_shift_of_all_cells_V": {"mean": -0.777, "standard_error": 0.092, "cells": 124, "mean_from_the_stack_with_no_layer": -0.517}, "r2SCAN": {"vacuum_step_hafnia_less_silica_eV": -1.103, "slab_gap_eV": 4.405, "highest_filled_state_shares": {"Si": 0.0, "O": 0.95, "Hf": 0.02, "C": 0.02, "Ca": 0.01}, "lowest_empty_state_shares": {"Si": 0.0, "O": 0.39, "Hf": 0.61, "C": 0.0, "Ca": 0.0}, "threshold_shift_V": -0.425, "largest_force_left_eV_per_angstrom": 0.882, "dopants": {"C": {"effective_coordination_number": 2.23, "oxygen_bond_angstrom": 1.194, "share_of_its_oxygens_on_Si": 0.0, "share_of_its_oxygens_on_Hf": 0.22}, "Ca": {"effective_coordination_number": 4.6, "oxygen_bond_angstrom": 2.313, "share_of_its_oxygens_on_Si": 0.56, "share_of_its_oxygens_on_Hf": 0.44}}, "Si_O_Si_bridges": 42, "oxygens_on_one_Si": 12, "O_O_bonds": 0}, "structure_from_the_learned_potentials": {"cell_angstrom": [10.5, 10.5, 29.0], "elements": "Si O O O O O O O O O Si O Si O O Si Si Si O O O O Si O O O O O Si O O Si O O O Si Si O O O O O O O O Si O Si O O Si Si Si O Si Si Si Si O O Si O O Si O O O Si O O Si O O O Hf Hf Hf O O Hf Hf O O O O Hf O O O Hf O O Hf O O O Hf O O Hf Hf Hf O Hf O O O O Hf O Hf O O O Hf Hf O O O O Hf O Hf O Hf O O O O Hf O O O O O O O Hf O O O O Hf Hf C Ca O Ca Ca C O O O O O O O C O O Ca O O C", "tags": "10111111100010110000100100100100111111000100100010111111100011001100011121121111111122221112121212122121122122222111212221212212122211211121122211111111111111111111", "positions_angstrom": [[6.746, 4.143, 11.416], [1.604, 3.578, 8.425], [9.178, 1.591, 9.332], [0.776, 2.52, 10.608], [8.051, 5.137, 11.548], [7.888, 9.904, 9.819], [7.11, 0.144, 12.193], [5.976, 4.608, 10.046], [5.488, 8.948, 10.443], [5.848, 6.997, 8.788], [1.526, 3.075, 6.892], [8.261, 9.441, 5.161], [8.016, 1.52, 12.335], [1.726, 1.472, 6.827], [10.24, 6.544, 11.404], [1.636, 5.892, 14.192], [8.939, 3.014, 5.807], [4.393, 4.19, 6.834], [9.164, 0.213, 7.284], [5.529, 4.785, 5.776], [5.326, 0.751, 10.329], [5.599, 0.946, 5.99], [9.341, 0.075, 5.666], [0.531, 4.783, 14.156], [7.541, 5.536, 7.345], [2.897, 3.779, 6.228], [3.287, 5.134, 17.622], [0.413, 10.182, 5.404], [8.28, 0.438, 8.604], [2.037, 6.584, 12.678], [4.138, 5.215, 8.067], [7.196, 8.347, 5.793], [9.851, 4.57, 9.652], [1.148, 1.246, 14.236], [2.944, 9.905, 9.946], [10.286, 1.241, 10.45], [1.557, 9.315, 9.341], [8.032, 2.084, 13.822], [1.435, 9.415, 7.644], [3.192, 10.084, 5.756], [8.231, 4.339, 5.104], [9.557, 1.132, 11.908], [5.116, 2.912, 7.53], [6.744, 0.899, 8.319], [8.441, 6.793, 9.498], [7.1, 5.345, 5.786], [7.702, 2.66, 6.831], [7.386, 6.855, 8.289], [1.493, 7.813, 10.034], [7.171, 6.848, 5.105], [0.845, 3.94, 9.789], [4.933, 5.768, 9.416], [8.142, 1.698, 17.233], [7.346, 2.616, 11.321], [4.497, 10.025, 9.605], [9.131, 5.756, 10.524], [6.544, 10.181, 10.748], [1.708, 10.411, 6.388], [7.702, 8.119, 7.322], [9.097, 1.572, 5.015], [3.914, 4.874, 16.122], [4.292, 3.28, 16.098], [4.488, 10.1, 7.985], [6.295, 1.896, 7.128], [0.456, 10.328, 10.001], [6.766, 2.202, 16.588], [5.653, 8.899, 5.811], [4.717, 10.113, 6.376], [10.487, 3.394, 6.318], [1.697, 5.078, 10.562], [1.354, 6.572, 11.131], [4.044, 6.287, 10.62], [4.67, 6.068, 23.984], [9.164, 4.544, 19.268], [1.987, 8.491, 16.477], [6.108, 9.571, 22.458], [10.322, 2.853, 18.698], [6.37, 7.118, 13.951], [3.135, 5.281, 14.706], [7.439, 0.696, 19.892], [2.412, 7.836, 19.845], [6.406, 2.501, 20.472], [6.61, 6.095, 20.193], [3.721, 6.132, 19.911], [2.228, 6.07, 23.933], [0.858, 2.57, 22.453], [9.92, 9.57, 23.984], [4.994, 0.821, 22.167], [6.224, 9.532, 20.298], [5.029, 6.206, 18.312], [1.118, 7.908, 18.278], [10.243, 7.82, 22.17], [4.874, 9.594, 18.45], [4.995, 7.819, 22.171], [1.151, 6.091, 20.278], [10.244, 4.321, 22.168], [10.167, 9.521, 18.493], [2.228, 2.571, 23.926], [8.994, 7.754, 18.515], [8.774, 4.319, 23.562], [6.111, 2.57, 22.463], [7.318, 4.179, 19.845], [9.92, 6.07, 23.984], [7.565, 7.973, 19.829], [3.292, 9.531, 15.328], [4.994, 4.319, 22.17], [2.27, 0.818, 21.971], [5.852, 4.28, 12.751], [0.859, 6.071, 22.458], [2.228, 9.574, 23.931], [3.522, 4.318, 23.559], [7.479, 2.573, 23.94], [7.522, 4.316, 21.977], [1.539, 9.84, 12.981], [4.848, 2.404, 17.907], [2.42, 4.48, 19.705], [7.522, 0.826, 21.978], [3.536, 2.749, 19.471], [7.521, 7.82, 21.976], [4.669, 9.569, 23.982], [3.522, 0.818, 23.556], [0.465, 9.642, 16.603], [6.108, 6.069, 22.46], [8.235, 2.326, 18.851], [3.523, 7.818, 23.56], [7.479, 9.574, 23.931], [5.808, 4.243, 18.467], [2.272, 4.322, 21.972], [1.043, 9.519, 20.256], [8.773, 7.82, 23.56], [9.922, 2.569, 23.982], [10.243, 0.82, 22.166], [3.576, 7.977, 17.936], [8.78, 9.71, 20.112], [4.669, 2.568, 23.985], [1.083, 2.719, 20.348], [3.537, 9.605, 19.995], [2.335, 0.854, 19.726], [7.479, 6.071, 23.933], [0.606, 0.945, 18.643], [5.922, 0.84, 18.581], [2.271, 7.82, 21.976], [0.859, 9.57, 22.456], [8.774, 0.82, 23.561], [1.355, 0.282, 13.614], [5.843, 2.511, 14.46], [3.359, 2.83, 12.491], [10.357, 6.072, 18.186], [9.986, 2.947, 14.564], [3.465, 2.781, 11.331], [9.504, 2.457, 16.727], [8.42, 0.169, 17.728], [6.152, 7.915, 18.354], [5.234, 9.78, 16.378], [1.101, 4.183, 18.154], [4.733, 0.554, 14.622], [3.477, 0.707, 17.992], [4.448, 10.153, 15.431], [7.956, 6.183, 15.358], [1.37, 7.067, 15.287], [4.458, 6.051, 12.708], [3.563, 2.754, 10.185], [5.184, 5.872, 16.264], [7.148, 6.644, 14.676]]}, "structure_after_r2SCAN": {"cell_angstrom": [10.5, 10.5, 29.0], "elements": "Si O O O O O O O O O Si O Si O O Si Si Si O O O O Si O O O O O Si O O Si O O O Si Si O O O O O O O O Si O Si O O Si Si Si O Si Si Si Si O O Si O O Si O O O Si O O Si O O O Hf Hf Hf O O Hf Hf O O O O Hf O O O Hf O O Hf O O O Hf O O Hf Hf Hf O Hf O O O O Hf O Hf O O O Hf Hf O O O O Hf O Hf O Hf O O O O Hf O O O O O O O Hf O O O O Hf Hf C Ca O Ca Ca C O O O O O O O C O O Ca O O C", "tags": "10111111100010110000100100100100111111000100100010111111100011001100011121121111111122221112121212122121122122222111212221212212122211211121122211111111111111111111", "positions_angstrom": [[6.71, 4.209, 11.36], [1.604, 3.578, 8.425], [9.136, 1.636, 9.319], [0.746, 2.599, 10.628], [8.11, 5.06, 11.512], [7.886, 9.895, 9.804], [7.121, 0.112, 12.162], [6.023, 4.628, 9.947], [5.456, 8.948, 10.458], [5.848, 6.997, 8.788], [1.526, 3.075, 6.892], [8.261, 9.441, 5.161], [7.919, 1.534, 12.33], [1.726, 1.472, 6.827], [10.205, 6.606, 11.319], [1.517, 6.146, 13.9], [8.939, 3.014, 5.807], [4.393, 4.19, 6.834], [9.164, 0.213, 7.284], [5.529, 4.785, 5.776], [5.324, 0.756, 10.302], [5.599, 0.946, 5.99], [9.341, 0.075, 5.666], [0.458, 5.007, 13.765], [7.541, 5.536, 7.345], [2.897, 3.779, 6.228], [3.299, 5.727, 17.173], [0.413, 10.182, 5.404], [8.28, 0.438, 8.604], [1.991, 6.9, 12.473], [4.138, 5.215, 8.067], [7.196, 8.347, 5.793], [9.852, 4.605, 9.573], [1.364, 1.445, 13.772], [2.92, 9.949, 9.944], [10.251, 1.323, 10.434], [1.532, 9.393, 9.312], [7.967, 2.13, 13.795], [1.435, 9.415, 7.644], [3.192, 10.084, 5.756], [8.231, 4.339, 5.104], [9.496, 1.27, 11.888], [5.116, 2.912, 7.53], [6.744, 0.899, 8.319], [8.411, 6.81, 9.505], [7.1, 5.345, 5.786], [7.702, 2.66, 6.831], [7.386, 6.855, 8.289], [1.428, 7.871, 9.887], [7.171, 6.848, 5.105], [0.842, 3.995, 9.763], [4.938, 5.769, 9.393], [8.161, 2.352, 16.604], [7.164, 2.624, 11.366], [4.476, 10.036, 9.605], [9.127, 5.756, 10.479], [6.53, 10.176, 10.724], [1.708, 10.411, 6.388], [7.702, 8.119, 7.322], [9.097, 1.572, 5.015], [3.909, 5.342, 15.712], [4.276, 3.766, 15.756], [4.488, 10.1, 7.985], [6.295, 1.896, 7.128], [0.445, 10.425, 9.977], [6.751, 2.935, 16.148], [5.653, 8.899, 5.811], [4.717, 10.113, 6.376], [10.487, 3.394, 6.318], [1.673, 5.164, 10.502], [1.302, 6.677, 10.997], [4.053, 6.293, 10.587], [4.607, 6.754, 23.328], [9.086, 5.268, 18.447], [1.963, 8.86, 15.884], [6.046, 10.257, 21.801], [10.317, 3.554, 18.011], [6.808, 7.452, 13.506], [3.026, 5.625, 14.364], [7.447, 1.336, 19.27], [2.328, 8.477, 19.222], [6.292, 3.174, 19.733], [6.59, 6.785, 19.541], [3.701, 6.84, 19.341], [2.166, 6.756, 23.276], [0.796, 3.256, 21.796], [9.858, 10.255, 23.328], [4.931, 1.506, 21.51], [6.204, 10.181, 19.672], [5.013, 6.888, 17.764], [1.026, 8.451, 17.661], [10.18, 8.506, 21.513], [4.802, 10.252, 17.848], [4.932, 8.505, 21.514], [1.118, 6.761, 19.696], [10.182, 5.006, 21.512], [10.169, 10.175, 17.801], [2.166, 3.256, 23.269], [8.945, 8.44, 17.796], [8.712, 5.004, 22.905], [6.049, 3.255, 21.806], [7.331, 4.87, 19.195], [9.858, 6.755, 23.327], [7.556, 8.643, 19.156], [3.376, 9.623, 14.636], [4.931, 5.004, 21.513], [2.207, 1.503, 21.314], [5.796, 4.545, 12.634], [0.797, 6.756, 21.802], [2.166, 10.259, 23.274], [3.459, 5.003, 22.902], [7.416, 3.258, 23.284], [7.459, 5.001, 21.321], [1.296, 9.859, 12.726], [4.927, 3.059, 17.591], [2.343, 5.193, 19.085], [7.459, 1.511, 21.321], [3.467, 3.428, 18.998], [7.458, 8.505, 21.32], [4.606, 10.255, 23.325], [3.46, 1.504, 22.899], [0.586, 10.186, 15.92], [6.046, 6.754, 21.803], [8.292, 2.94, 18.279], [3.46, 8.504, 22.903], [7.416, 10.259, 23.274], [5.828, 4.977, 17.872], [2.209, 5.007, 21.315], [0.982, 10.194, 19.576], [8.711, 8.505, 22.904], [9.86, 3.254, 23.325], [10.18, 1.505, 21.51], [3.523, 8.602, 17.332], [8.775, 10.364, 19.437], [4.607, 3.253, 23.328], [0.98, 3.397, 19.693], [3.478, 10.25, 19.379], [2.277, 1.532, 19.098], [7.416, 6.756, 23.276], [0.616, 1.619, 17.933], [5.984, 1.385, 17.925], [2.209, 8.505, 21.319], [0.796, 10.256, 21.8], [8.712, 1.505, 22.904], [1.342, 0.388, 13.262], [5.69, 2.772, 14.154], [3.316, 3.125, 12.619], [10.136, 6.708, 17.04], [10.08, 3.056, 13.933], [3.473, 3.016, 11.467], [9.493, 3.147, 16.09], [8.481, 0.814, 17.0], [6.119, 8.597, 17.705], [5.109, 10.492, 15.751], [1.045, 4.931, 17.498], [4.547, 0.789, 13.744], [3.51, 1.418, 17.467], [4.371, 10.5, 14.698], [8.183, 6.733, 15.242], [1.116, 7.281, 15.012], [4.541, 6.466, 12.651], [3.621, 2.913, 10.325], [5.104, 6.443, 15.674], [7.475, 7.083, 14.387]]}, "run_times": ["melt and quench of 2 cells with the learned potential PET-MAD, 64 runs (164 atoms): 2,156 to 4,932 s each on 4 vCPUs (AMD EPYC, Intel Xeon).", "r²SCAN relaxation, 125 runs (164 atoms): 141 to 1,114 s each on 16 vCPUs (AMD EPYC, Intel Xeon).", "HSE06 single point, 4 runs (164 atoms): 451 to 696 s each on 16 vCPUs (AMD EPYC)."]}